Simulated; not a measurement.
{"material": "Fm-3m TaN(100) on I4/mmm Mn₂Au(001)", "family": "joints between two conductors", "design": {"substrate": "Mn2Au", "film": "TaN Fm-3m", "fit": 1}, "method": "One abrupt interface between two stoichiometric slabs in vacuum, at 0 K, with the film strained to the substrate. Indices are on the axes of each space group's standard setting. Each crystal was relaxed beforehand in r²SCAN+rVV10 in VASP. The learned potential PET-MAD ranked its faces and endings, and with D3 chose the arrangement, and but for magnetic metals and some other magnets set the film's thinning and inner displacements and each slab's far face, which DFT holds as they are. r²SCAN+rVV10 in our DFT code (PAW, 480 eV, dipole correction) relaxed up to 6 Å on each side of the interface, and the same atoms of each slab alone, for up to three pairs of endings. The values are those of the pair with the highest work of separation less the cost of its two cuts, which is the potential's less what the bare slabs gain in DFT.", "check_against_measurements": {"summary": "The works were compared with published values for 30 pairs. The 6 pairs of solid elements, whose values rest on estimated surface energies, were 0.27 J/m² off (root mean square), but the 24 of a metal on a carbide, nitride or boride, mostly measured as liquid drops and then raised by 28% (the median by which the solid metals' calculated surface energies exceed their liquids' measured surface tensions), were 1.3 J/m² too high on average, and their differences hardly beat predicting none (1.15 against 1.26 J/m²). The work functions of 41 faces, nearly all of elements, were 0.31 eV off, and 0.11 eV too low on average. Works between other compounds, and the distance, are unchecked. About a fifth of the library was added after this comparison: most of its magnets, ordered alloys and semimetals, every crystal of over 24 atoms, and those with Pr, Nd or a noble gas.", "properties": {"work of separation": {"bar": "missed, with an error in a change of 1.18 J/m², against a bar of 0.45 and 1.44 for predicting no change", "least_change_taken_as_resolved": "1.45 J/m²"}, "contact potential": {"bar": "missed, with an error in a change of 0.41 eV, against a bar of 0.30 and 0.82 for predicting no change", "least_change_taken_as_resolved": "0.45 eV"}}}, "warnings": ["r²SCAN often makes a magnetic metal's moments too large, as it may Mn₂Au's.", "Nothing tests how far the two crystals would react in time, or whether this interface could be grown. Other faces, endings or oxygen contents can give very different values."], "caution": "Some of these results are doubtful; see the notes after them.", "substrate": {"formula": "Mn2Au", "space_group": "I4/mmm", "lattice_lengths_A": [3.306, 3.306, 8.453], "face": "(001)", "cells_in_the_ending": 1, "outer_planes_before_relaxing": "Au, Mn at 1.4 Å, Mn at 2.8 Å", "on_the_relaxed_bare_face": "each element's outermost atom lies at a depth of 0.0 Å for Au and 1.3 Å for Mn", "space_group_note": "The group is that without the spins. The cell was relaxed in a magnetic order of lower symmetry.", "bare_work_function_eV": 4.63}, "film": {"formula": "TaN", "space_group": "Fm-3m", "lattice_lengths_A": [4.389, 4.389, 4.389], "face": "(100)", "cells_in_the_ending": 1, "outer_planes_before_relaxing": "TaN, TaN at 2.2 Å", "on_the_relaxed_bare_face": "each element's outermost atom lies at a depth of 0.0 Å for N and 0.5 Å for Ta", "note": "The lattice lengths are the unstrained crystal's, and the bare levels the strained film's.", "bare_work_function_eV": 3.96}, "fit": "5 cells of TaN(100) on 4 of Mn₂Au(001), with [031] along [010], in 43.7 Å² and 96 atoms; the film is strained by −4.7% and −4.7% in the plane and +2.7% along its normal", "values": {"work_of_separation_J_per_m2": 1.76, "shortest_distance_across_A": 2.55, "contact_potential_eV": -0.67}, "standard_errors": {}, "definitions": {"work_of_separation_J_per_m2": "The energy to part the interface into two relaxed slabs, with the film still strained.", "shortest_distance_across_A": "The shortest distance between an atom of the substrate and one of the film.", "contact_potential_eV": "The film's work function less the substrate's, on the bare faces that join."}, "search": ["the learned potential PET-MAD, with D3's dispersion, relaxed 32 placings of 2 pairs of endings, and has a work of separation of 2.00 J/m² for this one", "Mn₂Au ends, before relaxing and in one cell of its face, in Au, Mn at 1.4 Å, Mn at 2.8 Å", "TaN ends, before relaxing and in one cell of its face, in TaN, TaN at 2.2 Å", "the potential has no spin, and was given V in place of Mn", "in the search, magnetic Mn₂Au kept its bulk's structure throughout"], "other_endings": ["in the same DFT with Mn₂Au ending in Mn, Mn at 1.4 Å, Au at 2.8 Å, which ranks 0.12 J/m² behind: contact potential +0.00 eV and work of separation 1.69 J/m², with a bare work function of 3.96 eV for Mn₂Au and N–Mn nearest across (its joined cell's furthest atom, of N, moved 2.03 Å; less sure, for a rearranged joined cell and a slab that may have changed form)"], "bonding": "shortest distance across 2.55 Å (N–Au, the film's atom first); contacts within 1.17 times their covalent radii and 0.7 Å of both atoms' shortest: Ta–Au 13.7 per nm² at 2.80–3.43 Å", "magnetism": ["bulk Mn₂Au is antiferromagnetic, with 4.0 µB on Mn, which came lowest from 8 collinear starts in VASP's r²SCAN before it was relaxed, by 216 meV for each magnetic atom; longer and non-collinear orders weren't tried, and the real crystal's may differ", "in our DFT code's spheres, which differ from VASP's, its magnetic atoms nearest the interface have 4.0 to 4.1 µB on Mn, against 4.0 µB on Mn at the bare face; inside the slab they have 4.0 µB on Mn", "Mn₂Au's cells are counted as magnetic ones, and its slab's moments needn't cancel", "with spins started as in the bulk, the joined cell has −0.3 µB, and its parts −0.5"], "moments_of_the_structures_atoms_bohr_magnetons": [-4.21, 4.0, 0.01, -3.93, 3.96, -0.0, -3.97, 4.03, 0.09, -4.21, 4.01, 0.01, -3.93, 3.96, -0.0, -3.96, 4.08, 0.08, -4.21, 4.0, 0.01, -3.93, 3.97, 0.0, -3.97, 4.01, 0.09, -4.21, 4.0, 0.01, -3.93, 3.96, -0.0, -3.97, 4.01, 0.08, 0.0, -0.0, 0.0, 0.0, 0.01, -0.0, 0.0, -0.0, 0.0, 0.02, -0.01, 0.01, 0.0, -0.0, 0.0, 0.0, 0.01, 0.0, 0.0, -0.0, 0.0, 0.01, -0.01, 0.01, 0.0, -0.0, 0.0, 0.0, 0.01, 0.0, 0.0, -0.0, 0.0, 0.01, -0.02, 0.01, 0.0, -0.0, 0.0, 0.0, 0.01, -0.0, 0.0, -0.0, 0.0, 0.01, -0.01, 0.01, 0.0, -0.0, 0.0, 0.0, 0.01, -0.0, 0.0, -0.0, 0.0, 0.01, -0.01, 0.01], "structure": {"cell_A": [[6.612, 0.0, 0.0], [0.0, 6.612, 0.0], [0.0, 0.0, 40.32]], "symbols": "Mn Mn Au Mn Mn Au Mn Mn Au Mn Mn Au Mn Mn Au Mn Mn Au Mn Mn Au Mn Mn Au Mn Mn Au Mn Mn Au Mn Mn Au Mn Mn Au Ta N Ta N Ta N Ta N Ta N Ta N Ta N Ta N Ta N Ta N Ta N Ta N Ta N Ta N Ta N Ta N Ta N Ta N Ta N Ta N Ta N Ta N Ta N Ta N Ta N Ta N Ta N Ta N Ta N Ta N", "substrate_atoms": 36, "positions_from_the_learned_potential_A": [[0.0, 0.0, 6.85], [1.65, 1.65, 8.23], [0.0, 0.0, 9.65], [1.65, 1.65, 11.08], [3.31, 3.31, 12.45], [1.65, 1.65, 13.88], [0.0, 0.0, 15.31], [1.65, 1.65, 16.68], [0.0, 0.0, 18.11], [0.0, 3.31, 6.85], [1.65, 4.96, 8.23], [0.0, 3.31, 9.65], [1.65, 4.96, 11.08], [3.31, 6.61, 12.45], [1.65, 4.96, 13.88], [0.0, 3.31, 15.31], [1.65, 4.96, 16.68], [0.0, 3.31, 18.11], [3.31, 0.0, 6.85], [4.96, 1.65, 8.23], [3.31, 0.0, 9.65], [4.96, 1.65, 11.08], [6.61, 3.31, 12.45], [4.96, 1.65, 13.88], [3.31, 0.0, 15.31], [4.96, 1.65, 16.68], [3.31, 0.0, 18.11], [3.31, 3.31, 6.85], [4.96, 4.96, 8.23], [3.31, 3.31, 9.65], [4.96, 4.96, 11.08], [6.61, 6.61, 12.45], [4.96, 4.96, 13.88], [3.31, 3.31, 15.31], [4.96, 4.96, 16.68], [3.31, 3.31, 18.11], [3.17, 4.28, 33.09], [3.83, 6.27, 33.47], [3.83, 6.27, 31.05], [3.16, 4.29, 30.91], [3.17, 4.29, 28.09], [3.83, 6.27, 28.9], [3.83, 6.27, 25.92], [3.17, 4.29, 25.8], [3.16, 4.28, 23.03], [3.84, 6.27, 23.77], [3.83, 6.27, 20.83], [3.18, 4.29, 20.7], [4.49, 1.64, 33.09], [5.15, 3.62, 33.47], [5.15, 3.62, 31.05], [4.49, 1.64, 30.91], [4.49, 1.64, 28.09], [5.15, 3.63, 28.9], [5.15, 3.63, 25.94], [4.49, 1.64, 25.8], [4.49, 1.66, 23.04], [5.15, 3.63, 23.8], [5.17, 3.62, 20.75], [4.52, 1.63, 20.73], [0.52, 2.96, 33.09], [1.18, 4.95, 33.47], [1.18, 4.95, 31.05], [0.52, 2.96, 30.91], [0.52, 2.97, 28.09], [1.18, 4.95, 28.9], [1.19, 4.95, 25.94], [0.53, 2.97, 25.81], [0.53, 2.98, 23.03], [1.19, 4.95, 23.81], [1.18, 4.95, 20.67], [0.54, 2.94, 20.69], [1.84, 0.32, 33.09], [2.5, 2.3, 33.47], [2.5, 2.3, 31.05], [1.84, 0.32, 30.91], [1.84, 0.32, 28.09], [2.51, 2.31, 28.9], [2.51, 2.3, 25.94], [1.85, 0.32, 25.8], [1.84, 0.32, 23.04], [2.5, 2.3, 23.8], [2.53, 2.31, 20.78], [1.86, 0.33, 20.73], [5.81, 5.61, 33.09], [6.47, 0.98, 33.47], [6.47, 0.98, 31.05], [5.81, 5.61, 30.91], [5.81, 5.61, 28.09], [6.47, 0.98, 28.9], [6.48, 0.98, 25.93], [5.82, 5.61, 25.8], [5.83, 5.59, 23.03], [6.48, 0.98, 23.79], [6.49, 0.96, 20.8], [5.8, 5.6, 20.7]], "relaxed_positions_A": [[0.0, 0.0, 6.85], [1.65, 1.65, 8.23], [0.0, 0.0, 9.65], [1.65, 1.65, 11.08], [3.31, 3.31, 12.45], [1.65, 1.66, 13.88], [0.01, -0.0, 15.28], [1.65, 1.66, 16.7], [0.01, 0.04, 18.03], [0.0, 3.31, 6.85], [1.65, 4.96, 8.23], [0.0, 3.31, 9.65], [1.65, 4.96, 11.08], [3.31, 6.61, 12.45], [1.65, 4.95, 13.88], [-0.0, 3.31, 15.29], [1.66, 4.95, 16.72], [-0.07, 3.32, 18.04], [3.31, 0.0, 6.85], [4.96, 1.65, 8.23], [3.31, 0.0, 9.65], [4.96, 1.65, 11.08], [6.61, 3.31, 12.45], [4.96, 1.65, 13.87], [3.3, -0.0, 15.27], [4.96, 1.64, 16.68], [3.36, -0.01, 18.01], [3.31, 3.31, 6.85], [4.96, 4.96, 8.23], [3.31, 3.31, 9.65], [4.96, 4.96, 11.08], [6.61, 6.61, 12.45], [4.96, 4.96, 13.87], [3.3, 3.3, 15.28], [4.95, 4.96, 16.69], [3.33, 3.24, 18.04], [3.31, 4.28, 33.02], [3.97, 6.26, 33.4], [3.97, 6.26, 30.98], [3.31, 4.28, 30.84], [3.31, 4.28, 28.02], [3.97, 6.27, 28.83], [3.98, 6.27, 25.8], [3.32, 4.28, 25.4], [3.31, 4.28, 22.98], [3.98, 6.27, 23.59], [3.99, 6.26, 20.72], [3.33, 4.29, 20.5], [4.63, 1.64, 33.02], [5.3, 3.62, 33.4], [5.29, 3.62, 30.98], [4.63, 1.64, 30.84], [4.64, 1.64, 28.02], [5.3, 3.62, 28.83], [5.3, 3.62, 25.8], [4.64, 1.64, 25.42], [4.64, 1.64, 22.96], [5.29, 3.62, 23.6], [5.33, 3.61, 20.7], [4.66, 1.63, 20.58], [0.67, 2.96, 33.02], [1.33, 4.94, 33.4], [1.33, 4.94, 30.98], [0.67, 2.96, 30.84], [0.67, 2.96, 28.02], [1.33, 4.95, 28.83], [1.33, 4.94, 25.8], [0.67, 2.96, 25.36], [0.67, 2.97, 22.99], [1.34, 4.96, 23.61], [1.32, 4.94, 20.68], [0.69, 2.96, 20.44], [1.99, 0.31, 33.02], [2.65, 2.3, 33.4], [2.65, 2.3, 30.98], [1.99, 0.31, 30.84], [1.99, 0.32, 28.02], [2.65, 2.3, 28.83], [2.65, 2.3, 25.8], [1.99, 0.32, 25.43], [1.99, 0.31, 22.96], [2.66, 2.29, 23.6], [2.69, 2.32, 20.7], [2.02, 0.32, 20.55], [5.96, 5.6, 33.02], [6.62, 0.97, 33.4], [6.62, 0.97, 30.98], [5.96, 5.6, 30.84], [5.96, 5.61, 28.02], [6.62, 0.98, 28.83], [6.62, 0.98, 25.8], [5.96, 5.61, 25.4], [5.96, 5.6, 22.97], [6.62, 0.97, 23.6], [6.65, 0.99, 20.71], [5.97, 5.61, 20.53]], "largest_force_eV_per_A": 0.076}, "notes_on_the_results": {"warnings": ["In the joined cell, through much of the slab of TaN, some distances between neighbours have changed by about 0.6 Å beyond any strain, so it may no longer have the structure that is named."]}, "run_times": ["structure search with the learned potential PET-MAD and D3 (96 atoms): 156 s on 16 vCPUs (Intel Xeon).", "r²SCAN+rVV10 relaxation of a slab in our DFT code, 6 runs (36 to 96 atoms): 76 to 3,354 s each on 16 vCPUs (AMD EPYC, Intel Xeon).", "r²SCAN+rVV10 single point of a slab in our DFT code, 2 runs (96 atoms): 287 to 289 s each on 60 vCPUs (AMD EPYC, Intel Xeon).", "r²SCAN+rVV10 single point of a slab in our DFT code, 3 runs (36 to 60 atoms): 41 to 99 s each on 16 vCPUs (AMD EPYC)."]}